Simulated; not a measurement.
{"material": "amorphous Si₁O₀.₈N₀.₈ on 3C-SiC", "family": "amorphous insulators on silicon, germanium and other cubic channels", "design": {"channel": "3C-SiC", "host": "Si", "guest": null, "share": 0.2, "nitrogen": 0.5}, "what": "one periodic stack of amorphous Si₁O₀.₈N₀.₈ and 3C-SiC(001), with two interfaces", "formula": "C60N40O40Si110", "method": "A stack is periodic, with two abrupt interfaces on 3C-SiC(001), and has no native oxide, interlayer, hydrogen or fixed charge. Both of the channel's faces end in Si. The insulator has just enough extra anions to take the electrons of the faces' cut bonds. The insulator was melted and quenched between the faces by the learned potential PET-MAD, with every mass set to 25 u, under restraints that keep the channel whole, its back bonds free of anions, the anions apart and the film unpolarised. Then r²SCAN relaxed it for up to about eight steps at one k-point, with the channel's inner planes held, and lined up the two sides by the potentials at their atoms. The insulator's edges are medians over 5 cells of the glass alone, which PET-MAD quenched and r²SCAN relaxed. They are from PBE0 with 1/ε∞ of exact exchange, in one snapshot of PET-MAD's zero-point and 300 K vibrations. The channel's edges are HSE06's at r²SCAN's lattice, with the valence edge raised as spin–orbit coupling raises r²SCAN's. The code is our DFT code, but for the channel's lattice and spin–orbit shift and the glass's ε∞, which are VASP's.", "check_against_measurements": {"summary": "This method failed its check, against internal photoemission from one group on 12 channels and photoemission from seven groups on silicon. Between channels, a change in the insulator's conduction edge over the channel's valence edge was 0.68 eV off (root mean square), where 0.5 was allowed and predicting no change gives 0.70. A change of insulator was 0.69 eV off for electrons, against 0.64, and 0.87 for holes, against 0.92. Without silica, both were about twice as far off as predicting no change. Against internal photoemission, the conduction edges of insulators other than silica lay 0.5 eV too low on silicon, on average, and 0.5 eV too high on germanium. Barriers for holes were 0.7 eV too high on average, and Al₂O₃'s and HfO₂'s on silicon 0.9 to 2.3 eV too high. Nine of the alloy channels weren't compared, SiGe among them. The channel's gap, which the barrier for electrons subtracts, is unchecked, as are the density, the permittivity and the bonds.", "properties": {}}, "caveats": ["The potential feels no long-range field, and it sets where the ions near the interface end up, and so the interface's dipole. Melting eight pairs again in r²SCAN moved their mean barriers by up to 0.7 eV, and the standard errors leave that out.", "A stack has a gap if r²SCAN gives it over 0.3 eV at its one k-point. The others are averaged in, and the mean is unsound if they are the majority.", "By our own rule, a cell is partly crystallised if its cations' strongest Bragg peak is over half a perfect crystal's. Glassy ones have 0.15 to 0.4 of it, and some lie between.", "The hybrid's gaps of these glasses can miss those of real films by about 2 eV either way. Silica's is 9.9 eV against a measured 8.9 (Afanas'ev and Stesmans, 2000)."], "against_photoemission": "This very pair wasn't compared. In the check's SiO₂ on 3C-SiC, the insulator's conduction edge over the channel's valence edge is within 0.1 eV of one group's measured value, and the barrier for holes is 1.09 eV above what follows from that group's gap of the insulator. Nitrogen moves the valence edge, and this design may miss by another amount.", "this_stack": {"electron_barrier_ev": 2.639, "hole_barrier_ev": 1.568, "r2scan_gap_at_one_k_point_ev": 2.021}, "mean_of_all_stacks": {"electron_barrier_ev": 3.466, "hole_barrier_ev": 0.74, "percent_with_a_gap": 80.0}, "partly_crystallised": false, "strongest_bragg_peak_of_the_cations": 0.221, "mean_atom_of_the_channel_faces": {"bonds_to_insulator_anions": 2.05, "bonds_to_insulator_cations": 0.1, "bonds_along_the_face": 0.0, "share_with_under_four_bonds": 0.0}, "largest_force_left_ev_angstrom": 0.033, "quench_ps": 13.8, "structure_from_learned_potential": {"lattice_angstrom": [[8.708, 4.354, 0.0], [-4.354, 8.708, 0.0], [0.0, 0.0, 31.381]], "sites_fractional": [["Si", 0.01, 0.0071, 0.4152], ["Si", 0.3008, 0.1025, 0.4155], ["Si", 0.1946, 0.4004, 0.4168], ["Si", 0.4894, 0.4954, 0.4135], ["Si", 0.3896, 0.8039, 0.4137], ["Si", 0.6904, 0.8877, 0.4254], ["Si", 0.5994, 0.2009, 0.4176], ["Si", 0.8996, 0.301, 0.4155], ["Si", 0.8009, 0.6055, 0.4135], ["Si", 0.105, 0.705, 0.4142], ["C", 0.2482, 0.2524, 0.3814], ["C", 0.3473, 0.9546, 0.3801], ["C", 0.4473, 0.6493, 0.3818], ["C", 0.5503, 0.3485, 0.3808], ["C", 0.6512, 0.0479, 0.3859], ["C", 0.7453, 0.7531, 0.3825], ["C", 0.8499, 0.4523, 0.3815], ["C", 0.9483, 0.1525, 0.3814], ["C", 0.0509, 0.8526, 0.3806], ["C", 0.1495, 0.5504, 0.3821], ["Si", 0.0995, 0.2009, 0.3466], ["Si", 0.1996, 0.9019, 0.3458], ["Si", 0.2985, 0.599, 0.3464], ["Si", 0.3983, 0.2991, 0.3465], ["Si", 0.5023, 0.0008, 0.348], ["Si", 0.5987, 0.7005, 0.3468], ["Si", 0.6996, 0.3998, 0.3463], ["Si", 0.7977, 0.098, 0.3482], ["Si", 0.8985, 0.802, 0.3471], ["Si", 0.0005, 0.5006, 0.3465], ["C", 0.15, 0.05, 0.3122], ["C", 0.45, 0.15, 0.3122], ["C", 0.35, 0.45, 0.3122], ["C", 0.65, 0.55, 0.3122], ["C", 0.55, 0.85, 0.3122], ["C", 0.85, 0.95, 0.3122], ["C", 0.75, 0.25, 0.3122], ["C", 0.05, 0.35, 0.3122], ["C", 0.95, 0.65, 0.3122], ["C", 0.25, 0.75, 0.3122], ["Si", 0.0, 0.0, 0.2775], ["Si", 0.3, 0.1, 0.2775], ["Si", 0.2, 0.4, 0.2775], ["Si", 0.5, 0.5, 0.2775], ["Si", 0.4, 0.8, 0.2775], ["Si", 0.7, 0.9, 0.2775], ["Si", 0.6, 0.2, 0.2775], ["Si", 0.9, 0.3, 0.2775], ["Si", 0.8, 0.6, 0.2775], ["Si", 0.1, 0.7, 0.2775], ["C", 0.25, 0.25, 0.2428], ["C", 0.35, 0.95, 0.2428], ["C", 0.45, 0.65, 0.2428], ["C", 0.55, 0.35, 0.2428], ["C", 0.65, 0.05, 0.2428], ["C", 0.75, 0.75, 0.2428], ["C", 0.85, 0.45, 0.2428], ["C", 0.95, 0.15, 0.2428], ["C", 0.05, 0.85, 0.2428], ["C", 0.15, 0.55, 0.2428], ["Si", 0.1, 0.2, 0.2081], ["Si", 0.2, 0.9, 0.2081], ["Si", 0.3, 0.6, 0.2081], ["Si", 0.4, 0.3, 0.2081], ["Si", 0.5, 1.0, 0.2081], ["Si", 0.6, 0.7, 0.2081], ["Si", 0.7, 0.4, 0.2081], ["Si", 0.8, 0.1, 0.2081], ["Si", 0.9, 0.8, 0.2081], ["Si", 1.0, 0.5, 0.2081], ["C", 0.15, 0.05, 0.1734], ["C", 0.45, 0.15, 0.1734], ["C", 0.35, 0.45, 0.1734], ["C", 0.65, 0.55, 0.1734], ["C", 0.55, 0.85, 0.1734], ["C", 0.85, 0.95, 0.1734], ["C", 0.75, 0.25, 0.1734], ["C", 0.05, 0.35, 0.1734], ["C", 0.95, 0.65, 0.1734], ["C", 0.25, 0.75, 0.1734], ["Si", 0.0, 0.0, 0.1387], ["Si", 0.3, 0.1, 0.1387], ["Si", 0.2, 0.4, 0.1387], ["Si", 0.5, 0.5, 0.1387], ["Si", 0.4, 0.8, 0.1387], ["Si", 0.7, 0.9, 0.1387], ["Si", 0.6, 0.2, 0.1387], ["Si", 0.9, 0.3, 0.1387], ["Si", 0.8, 0.6, 0.1387], ["Si", 0.1, 0.7, 0.1387], ["C", 0.25, 0.25, 0.1041], ["C", 0.35, 0.95, 0.1041], ["C", 0.45, 0.65, 0.1041], ["C", 0.55, 0.35, 0.1041], ["C", 0.65, 0.05, 0.1041], ["C", 0.75, 0.75, 0.1041], ["C", 0.85, 0.45, 0.1041], ["C", 0.95, 0.15, 0.1041], ["C", 0.05, 0.85, 0.1041], ["C", 0.15, 0.55, 0.1041], ["Si", 0.0981, 0.203, 0.0692], ["Si", 0.2019, 0.9019, 0.0685], ["Si", 0.3023, 0.602, 0.0688], ["Si", 0.4001, 0.2971, 0.0713], ["Si", 0.5001, 0.9976, 0.0695], ["Si", 0.5984, 0.6991, 0.068], ["Si", 0.7017, 0.3984, 0.0693], ["Si", 0.802, 0.0988, 0.0696], ["Si", 0.8997, 0.7995, 0.0691], ["Si", 0.9988, 0.5008, 0.069], ["C", 0.1514, 0.0548, 0.0345], ["C", 0.452, 0.1486, 0.0366], ["C", 0.3475, 0.4448, 0.0379], ["C", 0.6476, 0.5469, 0.0329], ["C", 0.5516, 0.8509, 0.032], ["C", 0.8518, 0.9499, 0.0342], ["C", 0.7549, 0.2479, 0.035], ["C", 0.0461, 0.3529, 0.0334], ["C", 0.9482, 0.6498, 0.0338], ["C", 0.2567, 0.7535, 0.0312], ["Si", 0.0026, 0.0024, 0.0007], ["Si", 0.2989, 0.1192, 0.0012], ["Si", 0.199, 0.4081, 0.0015], ["Si", 0.4996, 0.4643, 0.0036], ["Si", 0.4015, 0.8251, 0.9941], ["Si", 0.7062, 0.8981, 0.9983], ["Si", 0.6072, 0.1863, 0.0031], ["Si", 0.8985, 0.3007, 0.9976], ["Si", 0.7988, 0.5988, 0.9983], ["Si", 0.0996, 0.7027, 0.0002], ["O", 0.1469, 0.5537, 0.977], ["Si", 0.4013, 0.9327, 0.9215], ["O", 0.8703, 0.6135, 0.5941], ["N", 0.2525, 0.2602, 0.5109], ["N", 0.3525, 0.4353, 0.4448], ["O", 0.7983, 0.3289, 0.799], ["O", 0.8719, 0.8652, 0.6719], ["O", 0.1175, 0.7088, 0.5873], ["N", 0.4427, 0.0149, 0.6386], ["O", 0.5743, 0.1905, 0.782], ["N", 0.177, 0.9518, 0.5383], ["N", 0.3529, 0.9849, 0.971], ["Si", 0.9155, 0.9302, 0.8563], ["Si", 0.7566, 0.4344, 0.9155], ["Si", 0.1379, 0.2538, 0.6747], ["N", 0.9546, 0.6152, 0.718], ["N", 0.0696, 0.9504, 0.8403], ["O", 0.3687, 0.5485, 0.8852], ["Si", 0.682, 0.3672, 0.6056], ["Si", 0.7181, 0.2466, 0.762], ["O", 0.263, 0.176, 0.5882], ["Si", 0.507, 0.4609, 0.5532], ["N", 0.0704, 0.421, 0.5752], ["Si", 0.724, 0.6599, 0.6127], ["N", 0.8678, 0.4917, 0.8739], ["O", 0.2882, 0.2149, 0.7808], ["Si", 0.3448, 0.0233, 0.6814], ["Si", 0.821, 0.215, 0.6694], ["Si", 0.7048, 0.4129, 0.4787], ["N", 0.7418, 0.0851, 0.6353], ["Si", 0.4905, 0.5371, 0.7606], ["O", 0.6506, 0.5359, 0.4413], ["Si", 0.9829, 0.5917, 0.4967], ["O", 0.4208, 0.5372, 0.9652], ["O", 0.9496, 0.9225, 0.5925], ["O", 0.7029, 0.8229, 0.6047], ["O", 0.6317, 0.5556, 0.9138], ["O", 0.7101, 0.5838, 0.8064], ["O", 0.2249, 0.4645, 0.8074], ["Si", 0.57, 0.107, 0.6255], ["N", 0.6257, 0.5285, 0.5866], ["N", 0.8395, 0.451, 0.9667], ["N", 0.1389, 0.5331, 0.4993], ["N", 0.7778, 0.018, 0.8749], ["Si", 0.8229, 0.9264, 0.625], ["O", 0.3928, 0.9765, 0.7896], ["N", 0.5977, 0.8362, 0.819], ["O", 0.4374, 0.1045, 0.7175], ["N", 0.2377, 0.6049, 0.6926], ["N", 0.8748, 0.9617, 0.4465], ["Si", 0.2418, 0.3663, 0.7639], ["Si", 0.9754, 0.2804, 0.5897], ["N", 0.7251, 0.3642, 0.658], ["Si", 0.9903, 0.6911, 0.7651], ["O", 0.0988, 0.6989, 0.8802], ["N", 0.9482, 0.6645, 0.4443], ["Si", 0.3336, 0.564, 0.8349], ["Si", 0.0315, 0.5734, 0.6001], ["O", 0.0501, 0.8528, 0.9762], ["N", 0.6653, 0.0513, 0.9687], ["O", 0.0234, 0.172, 0.5543], ["Si", 0.7466, 0.746, 0.8045], ["Si", 0.4742, 0.6064, 0.9219], ["O", 0.8112, 0.3094, 0.5793], ["Si", 0.2764, 0.738, 0.7251], ["O", 0.195, 0.1014, 0.6831], ["Si", 0.4223, 0.1247, 0.7677], ["N", 0.117, 0.364, 0.7209], ["Si", 0.6797, 0.1154, 0.9157], ["Si", 0.6484, 0.4965, 0.6843], ["O", 0.4928, 0.5104, 0.6652], ["Si", 0.8807, 0.8202, 0.4769], ["Si", 0.9602, 0.6363, 0.8596], ["O", 0.0452, 0.3485, 0.4386], ["O", 0.2502, 0.264, 0.9767], ["Si", 0.1916, 0.4199, 0.5344], ["N", 0.4334, 0.7075, 0.7529], ["N", 0.7082, 0.2752, 0.9073], ["O", 0.8363, 0.49, 0.4995], ["O", 0.1433, 0.7591, 0.7582], ["N", 0.3099, 0.7426, 0.8297], ["N", 0.9624, 0.7577, 0.5197], ["N", 0.2798, 0.3434, 0.6524], ["Si", 0.0629, 0.846, 0.5589], ["O", 0.5223, 0.8608, 0.4383], ["O", 0.156, 0.0535, 0.439], ["Si", 0.8334, 0.4766, 0.8196], ["N", 0.8316, 0.7878, 0.7584], ["O", 0.7542, 0.7499, 0.975], ["O", 0.5519, 0.3247, 0.9795], ["N", 0.3442, 0.4457, 0.5676], ["N", 0.4514, 0.7738, 0.9405], ["O", 0.637, 0.4849, 0.7366], ["Si", 0.1825, 0.1181, 0.5446], ["Si", 0.8334, 0.7348, 0.7023], ["N", 0.9843, 0.238, 0.6454], ["N", 0.4458, 0.1646, 0.4475], ["O", 0.0315, 0.5154, 0.648], ["O", 0.269, 0.9241, 0.892], ["N", 0.3829, 0.4239, 0.7368], ["N", 0.7453, 0.2731, 0.4473], ["N", 0.5335, 0.2649, 0.6008], ["N", 0.7197, 0.6469, 0.6689], ["O", 0.9541, 0.1495, 0.9754], ["O", 0.4763, 0.5165, 0.8116], ["Si", 0.4309, 0.8165, 0.7972], ["O", 0.2472, 0.755, 0.4386], ["Si", 0.3924, 0.2996, 0.4799], ["Si", 0.0808, 0.5251, 0.696], ["Si", 0.63, 0.9426, 0.8593], ["N", 0.5284, 0.0206, 0.8937], ["N", 0.5497, 0.3862, 0.5063], ["O", 0.301, 0.8742, 0.6989], ["Si", 0.3514, 0.3049, 0.6039], ["Si", 0.1841, 0.8337, 0.8583], ["N", 0.8455, 0.7727, 0.85], ["Si", 0.3464, 0.4675, 0.685], ["N", 0.7982, 0.1922, 0.7213], ["O", 0.7199, 0.7866, 0.4712], ["N", 0.9768, 0.5786, 0.8069]]}, "structure_after_r2scan": {"lattice_angstrom": [[8.708, 4.354, 0.0], [-4.354, 8.708, 0.0], [0.0, 0.0, 31.381]], "sites_fractional": [["Si", 0.0097, 0.0064, 0.4152], ["Si", 0.3009, 0.1018, 0.4153], ["Si", 0.1951, 0.4, 0.4168], ["Si", 0.4895, 0.4951, 0.4135], ["Si", 0.3909, 0.8034, 0.4137], ["Si", 0.6923, 0.8861, 0.4253], ["Si", 0.6001, 0.1998, 0.4173], ["Si", 0.8999, 0.3003, 0.4153], ["Si", 0.8015, 0.6045, 0.4136], ["Si", 0.1062, 0.7047, 0.4141], ["C", 0.2485, 0.2518, 0.3814], ["C", 0.3477, 0.9537, 0.3802], ["C", 0.448, 0.6491, 0.3818], ["C", 0.5506, 0.3487, 0.3809], ["C", 0.6519, 0.0469, 0.3857], ["C", 0.7462, 0.7518, 0.3825], ["C", 0.8502, 0.452, 0.3816], ["C", 0.9486, 0.1516, 0.3814], ["C", 0.0513, 0.8523, 0.3807], ["C", 0.1498, 0.5503, 0.3821], ["Si", 0.0996, 0.2008, 0.3468], ["Si", 0.1996, 0.9018, 0.346], ["Si", 0.2988, 0.5991, 0.3465], ["Si", 0.3989, 0.2993, 0.3467], ["Si", 0.5024, 0.0005, 0.3481], ["Si", 0.5994, 0.7004, 0.347], ["Si", 0.6996, 0.4, 0.3465], ["Si", 0.7981, 0.0979, 0.3483], ["Si", 0.8989, 0.8016, 0.3473], ["Si", 0.0006, 0.5004, 0.3466], ["C", 0.15, 0.05, 0.3122], ["C", 0.45, 0.15, 0.3122], ["C", 0.35, 0.45, 0.3122], ["C", 0.65, 0.55, 0.3122], ["C", 0.55, 0.85, 0.3122], ["C", 0.85, 0.95, 0.3122], ["C", 0.75, 0.25, 0.3122], ["C", 0.05, 0.35, 0.3122], ["C", 0.95, 0.65, 0.3122], ["C", 0.25, 0.75, 0.3122], ["Si", 0.0, 0.0, 0.2775], ["Si", 0.3, 0.1, 0.2775], ["Si", 0.2, 0.4, 0.2775], ["Si", 0.5, 0.5, 0.2775], ["Si", 0.4, 0.8, 0.2775], ["Si", 0.7, 0.9, 0.2775], ["Si", 0.6, 0.2, 0.2775], ["Si", 0.9, 0.3, 0.2775], ["Si", 0.8, 0.6, 0.2775], ["Si", 0.1, 0.7, 0.2775], ["C", 0.25, 0.25, 0.2428], ["C", 0.35, 0.95, 0.2428], ["C", 0.45, 0.65, 0.2428], ["C", 0.55, 0.35, 0.2428], ["C", 0.65, 0.05, 0.2428], ["C", 0.75, 0.75, 0.2428], ["C", 0.85, 0.45, 0.2428], ["C", 0.95, 0.15, 0.2428], ["C", 0.05, 0.85, 0.2428], ["C", 0.15, 0.55, 0.2428], ["Si", 0.1, 0.2, 0.2081], ["Si", 0.2, 0.9, 0.2081], ["Si", 0.3, 0.6, 0.2081], ["Si", 0.4, 0.3, 0.2081], ["Si", 0.5, 1.0, 0.2081], ["Si", 0.6, 0.7, 0.2081], ["Si", 0.7, 0.4, 0.2081], ["Si", 0.8, 0.1, 0.2081], ["Si", 0.9, 0.8, 0.2081], ["Si", 1.0, 0.5, 0.2081], ["C", 0.15, 0.05, 0.1734], ["C", 0.45, 0.15, 0.1734], ["C", 0.35, 0.45, 0.1734], ["C", 0.65, 0.55, 0.1734], ["C", 0.55, 0.85, 0.1734], ["C", 0.85, 0.95, 0.1734], ["C", 0.75, 0.25, 0.1734], ["C", 0.05, 0.35, 0.1734], ["C", 0.95, 0.65, 0.1734], ["C", 0.25, 0.75, 0.1734], ["Si", 0.0, 0.0, 0.1387], ["Si", 0.3, 0.1, 0.1387], ["Si", 0.2, 0.4, 0.1387], ["Si", 0.5, 0.5, 0.1387], ["Si", 0.4, 0.8, 0.1387], ["Si", 0.7, 0.9, 0.1387], ["Si", 0.6, 0.2, 0.1387], ["Si", 0.9, 0.3, 0.1387], ["Si", 0.8, 0.6, 0.1387], ["Si", 0.1, 0.7, 0.1387], ["C", 0.25, 0.25, 0.1041], ["C", 0.35, 0.95, 0.1041], ["C", 0.45, 0.65, 0.1041], ["C", 0.55, 0.35, 0.1041], ["C", 0.65, 0.05, 0.1041], ["C", 0.75, 0.75, 0.1041], ["C", 0.85, 0.45, 0.1041], ["C", 0.95, 0.15, 0.1041], ["C", 0.05, 0.85, 0.1041], ["C", 0.15, 0.55, 0.1041], ["Si", 0.0984, 0.2022, 0.0691], ["Si", 0.2023, 0.9014, 0.0684], ["Si", 0.3022, 0.6014, 0.0689], ["Si", 0.4002, 0.2968, 0.0712], ["Si", 0.4997, 0.9976, 0.0694], ["Si", 0.5985, 0.6991, 0.0681], ["Si", 0.7016, 0.3981, 0.0693], ["Si", 0.802, 0.0986, 0.0695], ["Si", 0.8997, 0.7992, 0.0691], ["Si", 0.999, 0.5005, 0.069], ["C", 0.1515, 0.0538, 0.0346], ["C", 0.4517, 0.1482, 0.0364], ["C", 0.3474, 0.4446, 0.0382], ["C", 0.6478, 0.547, 0.0334], ["C", 0.5512, 0.8503, 0.0321], ["C", 0.8516, 0.9493, 0.0344], ["C", 0.7548, 0.2473, 0.035], ["C", 0.0465, 0.3521, 0.0337], ["C", 0.9485, 0.6495, 0.0341], ["C", 0.2568, 0.7528, 0.0313], ["Si", 0.0025, 0.0014, 0.0012], ["Si", 0.2989, 0.1178, 0.0013], ["Si", 0.1993, 0.4071, 0.0019], ["Si", 0.4996, 0.4657, 0.0043], ["Si", 0.4014, 0.8235, 0.9943], ["Si", 0.7058, 0.8971, 0.9988], ["Si", 0.6071, 0.187, 0.0029], ["Si", 0.8992, 0.2992, 0.9981], ["Si", 0.7989, 0.5982, 0.9988], ["Si", 0.0997, 0.7021, 0.0006], ["O", 0.1472, 0.5529, 0.9777], ["Si", 0.4018, 0.9316, 0.9217], ["O", 0.8723, 0.6048, 0.5946], ["N", 0.253, 0.2554, 0.5109], ["N", 0.3533, 0.4343, 0.4451], ["O", 0.7993, 0.3202, 0.801], ["O", 0.8767, 0.8541, 0.6735], ["O", 0.1186, 0.7009, 0.5876], ["N", 0.4438, 0.002, 0.6404], ["O", 0.5768, 0.1789, 0.7833], ["N", 0.1794, 0.9451, 0.54], ["N", 0.3522, 0.9832, 0.9709], ["Si", 0.9171, 0.9243, 0.8573], ["Si", 0.7578, 0.4311, 0.9172], ["Si", 0.141, 0.2455, 0.6756], ["N", 0.9572, 0.605, 0.7197], ["N", 0.0709, 0.9403, 0.8401], ["O", 0.3712, 0.5404, 0.8864], ["Si", 0.6821, 0.3556, 0.6071], ["Si", 0.7219, 0.235, 0.764], ["O", 0.2688, 0.169, 0.5882], ["Si", 0.5084, 0.4635, 0.5528], ["N", 0.0727, 0.413, 0.5765], ["Si", 0.727, 0.65, 0.6142], ["N", 0.8703, 0.4855, 0.8758], ["O", 0.2903, 0.2059, 0.7819], ["Si", 0.3457, 0.0124, 0.6829], ["Si", 0.8238, 0.2063, 0.6711], ["Si", 0.7059, 0.4107, 0.4786], ["N", 0.7439, 0.0738, 0.6379], ["Si", 0.492, 0.5288, 0.7617], ["O", 0.6512, 0.5347, 0.4414], ["Si", 0.9837, 0.5896, 0.4972], ["O", 0.4213, 0.5402, 0.9663], ["O", 0.9525, 0.9148, 0.5944], ["O", 0.7063, 0.8135, 0.6064], ["O", 0.6327, 0.5521, 0.9149], ["O", 0.7122, 0.5751, 0.8085], ["O", 0.2276, 0.4543, 0.8089], ["Si", 0.5716, 0.0948, 0.6282], ["N", 0.6267, 0.5186, 0.5884], ["N", 0.8404, 0.4498, 0.9678], ["N", 0.1376, 0.5266, 0.5006], ["N", 0.7788, 0.0157, 0.8741], ["Si", 0.8259, 0.9164, 0.627], ["O", 0.3941, 0.9677, 0.7915], ["N", 0.5993, 0.8279, 0.8201], ["O", 0.4391, 0.0928, 0.719], ["N", 0.2396, 0.5951, 0.6941], ["N", 0.8755, 0.9588, 0.4466], ["Si", 0.244, 0.3573, 0.765], ["Si", 0.9772, 0.2723, 0.591], ["N", 0.7262, 0.3543, 0.6596], ["Si", 0.9917, 0.6806, 0.7668], ["O", 0.101, 0.6929, 0.8819], ["N", 0.9498, 0.6637, 0.4446], ["Si", 0.3358, 0.5552, 0.8361], ["Si", 0.0334, 0.5655, 0.6009], ["O", 0.0496, 0.8519, 0.9766], ["N", 0.6654, 0.0497, 0.969], ["O", 0.0262, 0.1651, 0.5553], ["Si", 0.7484, 0.7373, 0.8067], ["Si", 0.4756, 0.6045, 0.9226], ["O", 0.8125, 0.2987, 0.581], ["Si", 0.2768, 0.7281, 0.7266], ["O", 0.1977, 0.0934, 0.684], ["Si", 0.4237, 0.1149, 0.769], ["N", 0.1206, 0.3549, 0.7217], ["Si", 0.6801, 0.112, 0.9161], ["Si", 0.6508, 0.487, 0.6858], ["O", 0.4953, 0.5027, 0.6669], ["Si", 0.8817, 0.8173, 0.4771], ["Si", 0.9629, 0.6295, 0.8611], ["O", 0.0456, 0.348, 0.4381], ["O", 0.2498, 0.2632, 0.9772], ["Si", 0.1928, 0.4135, 0.5355], ["N", 0.4341, 0.6989, 0.7542], ["N", 0.7084, 0.2722, 0.9089], ["O", 0.8374, 0.4878, 0.4993], ["O", 0.1448, 0.7479, 0.76], ["N", 0.3123, 0.7336, 0.8311], ["N", 0.9625, 0.7554, 0.5202], ["N", 0.2829, 0.335, 0.6532], ["Si", 0.0635, 0.8395, 0.56], ["O", 0.5238, 0.8598, 0.4382], ["O", 0.156, 0.0532, 0.4387], ["Si", 0.8354, 0.4678, 0.8217], ["N", 0.8331, 0.7765, 0.7601], ["O", 0.7543, 0.749, 0.9756], ["O", 0.5517, 0.3265, 0.9801], ["N", 0.3482, 0.4372, 0.5683], ["N", 0.4519, 0.7727, 0.9403], ["O", 0.6388, 0.4784, 0.738], ["Si", 0.1852, 0.1119, 0.5454], ["Si", 0.8361, 0.7242, 0.7039], ["N", 0.9868, 0.2301, 0.6465], ["N", 0.4462, 0.1635, 0.447], ["O", 0.0326, 0.5105, 0.649], ["O", 0.2717, 0.9214, 0.8913], ["N", 0.3851, 0.4146, 0.7381], ["N", 0.7458, 0.2719, 0.4469], ["N", 0.536, 0.2512, 0.6036], ["N", 0.7239, 0.6365, 0.6703], ["O", 0.9543, 0.1477, 0.976], ["O", 0.4779, 0.508, 0.8126], ["Si", 0.4328, 0.8075, 0.7984], ["O", 0.2484, 0.7542, 0.4385], ["Si", 0.3927, 0.2972, 0.4798], ["Si", 0.0826, 0.5157, 0.697], ["Si", 0.6297, 0.9409, 0.8592], ["N", 0.5296, 0.0195, 0.8938], ["N", 0.5513, 0.3849, 0.5065], ["O", 0.2976, 0.8662, 0.7013], ["Si", 0.357, 0.2968, 0.6048], ["Si", 0.1864, 0.8264, 0.859], ["N", 0.8479, 0.7659, 0.8519], ["Si", 0.3488, 0.4583, 0.6862], ["N", 0.8027, 0.1827, 0.7231], ["O", 0.7208, 0.7847, 0.4713], ["N", 0.9787, 0.5693, 0.8088]]}, "definitions": "The barrier for holes is the channel's valence edge less the insulator's, and that for electrons is the insulator's conduction edge less the channel's. By our own rule, the glass's valence edge passes over one filled level for every 20 anions, which in oxides usually puts it 0.2 to 0.7 eV under the highest, and with nitrogen can put it further. Its conduction edge passes over up to as many empty levels that are spread over fewer than ten atoms.", "run_times": ["r²SCAN and HSE06 on the channel's crystal in our DFT code (8 atoms): 9 s on 16 vCPUs (AMD EPYC).", "melt, quench and vibrations of the glass with PET-MAD, 6 runs (125 atoms): 1,807 to 3,124 s each on 4 vCPUs (AMD EPYC).", "r²SCAN relaxation of the glass in our DFT code, 5 runs (125 atoms): 89 to 434 s each on 16 vCPUs (AMD EPYC).", "levels of the glass in our DFT code, once with HSE06 and twice with dielectric-dependent PBE0, 5 runs (125 atoms): 281 to 481 s each on 16 vCPUs (AMD EPYC, Intel Xeon).", "r²SCAN relaxation of the glass in our DFT code, with no result: 279 s on 16 vCPUs (AMD EPYC).", "melt and quench of the insulator on the channel with PET-MAD, 10 runs (250 atoms): 589 to 2,887 s each on 16 vCPUs (AMD EPYC, Intel Xeon).", "r²SCAN relaxation of the stack in our DFT code, 10 runs (250 atoms): 67 to 218 s each on 16 vCPUs (AMD EPYC, Intel Xeon)."]}